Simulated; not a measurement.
{"formula": "HfIr", "space_group": "P2_1/m", "property": "orbital make-up of the electronic states", "method": {"name": "r²SCAN, with Löwdin's projections of the states", "program": "our DFT code", "known_error": "In our tests on 61 crystals, our DFT code and VASP agreed within 0.05 eV on a centre and 1 point on a share nine times in ten, but another choice of orbitals often changes a share by 10 to 60% of itself, and typically moves a centre by 0.1 eV, or by 0.3 for an early metal's d and 0.7 for a metal's p."}, "notes": ["Our DFT code projects the states on free atoms' orbitals, made orthogonal by Löwdin's method, and our own script averages over energy, so counts and shares are approximate.", "A shell's centre is the mean energy of the middle 80% of its filled states, over all its element's atoms, and its marks are the means around their 10% and 90% points. Its count includes its share of the bonds, so a formally empty shell has one too.", "Energies are from the Fermi level, and states are counted down to −12 eV, or −17 for Hf 5d. A shell may have gaps between its marks, so its centre is a mean and needn't be a level. Weight in a distant band can pull a mark far out, and the centre too.", "Densities of states are of both spins, and are converged to about 5%, except beside narrow peaks and in dips. Those at the Fermi level are averaged over about 0.1 eV, so beside a steep edge they take in its tail.", "The rest of the states lies in shells that aren't named, such as most elements' outer s, or in no orbital, as between the atoms. Most metals' empty p shells aren't projected on, so their neighbours' counts and shares take in part of that weight.", "These states are calculated without spin–orbit coupling, which would split Hf 5d and Ir 5d."], "values": {"filled_shells": {"Hf 5d": {"electrons_per_atom": 3.0, "centre_eV": -3.02, "lower_mark_eV": -5.3, "upper_mark_eV": -0.5}, "Ir 5d": {"electrons_per_atom": 8.0, "centre_eV": -3.14, "lower_mark_eV": -4.9, "upper_mark_eV": -1.5}}, "states_at_the_fermi_level_per_eV_per_atom": 0.42, "mean_states_per_eV_per_atom_in_ranges_from_the_fermi_level": {"−1.5 to 0 eV": 0.6, "−0.3 to 0 eV": 0.48, "0 to 0.3 eV": 0.41, "0 to 1.5 eV": 0.53}, "shares_at_the_fermi_level_percent": {"Hf 5d": 54, "Ir 5d": 24, "the rest": 22}, "states_at_the_fermi_level_per_eV_per_atom_of_its_element": {"Hf 5d": 0.45, "Ir 5d": 0.2}}, "structure": {"cell": {"a": 3.098, "b": 4.53, "c": 5.105, "beta": 100.01}, "sites": [["Hf", "2e", 0.0909, 0.25, 0.2797], ["Ir", "2e", 0.4386, 0.25, 0.8091]], "relaxed_in": "r²SCAN", "starting_structure": "a calculated one from the Materials Project"}, "ground_state": {"method": "r²SCAN", "program": "our DFT code", "energy_above_hull_meV_per_atom": 50, "magnetic_order": "none"}, "notes_on_the_results": {"notes": ["Within 1.5 eV of the Fermi level the density of states, per eV and atom and averaged over about 0.1 eV, is highest (1.18) at the lower end of that range. Within 1.5 eV of the Fermi level it is lowest (0.41) at +0.20 eV.", "The remaining notes are on the crystal's structure and ground state.", "The crystal lies 50 meV per atom above another structure of this formula, one built by analogy with a form of ZrIr, in space group Cmcm."]}, "run_times": {"this_property": ["Our DFT code, r²SCAN single point with density of states (4 atoms, 672 k-points, 4,095-point k-mesh for the density of states): 17 s on 16 vCPUs (AMD EPYC)."]}}